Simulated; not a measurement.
{"material": "amorphous SiO₂/largely crystalline HfO₂ with an oxide layer of 75% P and 25% Pr", "family": "dipole layers between amorphous silica and largely crystalline hafnia", "design": {"dopant": "P", "codopant": "Pr", "share": 25}, "added_cations_1e14_per_cm2": {"P": 5.44, "Pr": 1.81}, "method": "Learned potentials made this structure. NEP89 quenched the two films, and PET-MAD relaxed them, and then, with every mass set to 25 u, melted the middle of the stack at 5000 K, held it at 3200 K for 4.5 ps, cooled it to 1400 K in 9 ps and then to 100 K, and relaxed it. r²SCAN in our DFT code at 500 eV (PAW, Γ point, dipole correction) then relaxed it for up to 12 steps, towards 0.12 eV/Å. Atoms tagged 0 stayed where the potentials put them, and those tagged 2 moved as one body. The undoped stacks' and crystalline oxides' values were calculated beforehand in our DFT code, with the same PAW files. A threshold shift is the vacuum step of a blank, which is the same stack with a layer of HfO₂, less this stack's. The learned potential is poor for open 4f shells, so it melted La in place of Pr, and only the DFT relaxation tells the two apart. There Pr is trivalent, with its 4f electrons held in the core, so their levels are left out of the gap. In trials with P alone, no chain of bonds joined the silica to the hafnia in 3 of 16 cells. The shift of such a cell is that of two separate faces with the oxide between them, and not of a bonded gate stack.", "check_against_measurements": "This method missed its check: for six elements, differences between mean shifts were 0.32 V off, where 0.25 was allowed and predicting no change gives 0.44. That supports a large change's direction, and not its size. The other quantities are unchecked. No measured shift was compared for P. No measured shift was compared for Pr.", "limits": "There is no silicon channel, gate metal or fixed charge, and the layer was put at the interface by hand. The potentials have no explicit long-range electrostatics. PET-MAD's energies favour large dipoles more than r²SCAN's do, so it probably exaggerates differences between layers. The slab's free faces can set its gap. The melt's height is fixed by an assumed volume for each oxide, which the added thickness mostly repeats.", "note": "This is one small glass. Its step scatters from glass to glass by 0.6 to 1.2 V, depending on the layer, so only the mean of many is a prediction. A state's shares are as our DFT code divides it among the atoms, and another division would give other shares.", "caution": "Some of these results are doubtful; see the notes after them.", "zero_of_the_shifts": "The blank only adds HfO₂ to HfO₂, which should shift nothing, yet its vacuum step lies 0.26 ± 0.05 V from that of the stack with no layer, for an unknown cause. So the zero of these shifts is unsure by about that much, and those from the blank were mostly more negative than the measured ones.", "threshold_shift_of_all_cells_V": {"mean": -0.481, "standard_error": 0.098, "cells": 127, "mean_from_the_stack_with_no_layer": -0.208}, "r2SCAN": {"vacuum_step_hafnia_less_silica_eV": -0.431, "slab_gap_eV": 4.188, "highest_filled_state_shares": {"O": 0.94, "Si": 0.0, "Hf": 0.06, "Pr": 0.0, "P": 0.0}, "lowest_empty_state_shares": {"O": 0.4, "Si": 0.0, "Hf": 0.6, "Pr": 0.0, "P": 0.0}, "threshold_shift_V": -0.986, "largest_force_left_eV_per_angstrom": 0.105, "dopants": {"P": {"effective_coordination_number": 3.83, "oxygen_bond_angstrom": 1.532, "share_of_its_oxygens_on_Si": 0.36, "share_of_its_oxygens_on_Hf": 0.32}, "Pr": {"effective_coordination_number": 5.9, "oxygen_bond_angstrom": 2.439, "share_of_its_oxygens_on_Si": 0.25, "share_of_its_oxygens_on_Hf": 0.58}}, "Si_O_Si_bridges": 41, "oxygens_on_one_Si": 14, "O_O_bonds": 0}, "structure_from_the_learned_potentials": {"cell_angstrom": [10.5, 10.5, 30.0], "elements": "O O O O O O Si O O O O O Si Si O O Si O O Si O O Si Si O O O Si O Si Si O O O O O Si O O O Si O O Si Si Si O Si Si Si Si Si O O Si Si O O O O O Si O O Si O O O O O O O Hf O Hf Hf O Hf Hf Hf O Hf O O O O O O O Hf Hf O Hf Hf O O O O Hf O O O Hf O O O O Hf O O O O O Hf O O O Hf Hf Hf O Hf O O O Hf Hf O O O O O O O O O O Hf Hf O O O Hf O O Pr O O P P O O O P O P O O Pr O P P O O O O O O O O", "tags": "11011101000011110100001111110101011001101010001011111001111110011000000121112121222212212121211121221121211211122111211112222122112212222121112211111111111111111111111111", "positions_angstrom": [[9.337, 4.766, 10.063], [4.27, 0.832, 13.045], [5.738, 10.232, 6.201], [7.656, 0.018, 14.036], [2.973, 3.319, 12.041], [4.784, 1.848, 10.364], [6.43, 6.566, 7.429], [0.098, 6.224, 11.881], [1.25, 0.537, 7.314], [0.655, 1.933, 5.194], [3.642, 8.702, 6.639], [6.142, 5.999, 8.951], [6.69, 4.62, 12.7], [4.968, 6.582, 9.914], [10.069, 1.306, 8.976], [6.382, 0.155, 11.792], [0.728, 7.141, 7.83], [2.254, 1.8, 9.367], [9.621, 7.134, 5.283], [8.644, 1.46, 8.168], [10.139, 5.967, 7.587], [3.02, 0.403, 5.521], [3.679, 4.795, 12.091], [4.13, 10.013, 14.018], [5.841, 7.541, 10.908], [2.86, 9.135, 13.779], [8.579, 7.213, 10.452], [1.702, 2.71, 12.865], [0.461, 9.756, 5.088], [7.35, 7.321, 11.488], [0.999, 1.764, 8.35], [4.094, 5.442, 10.653], [2.16, 6.698, 7.178], [0.592, 7.014, 9.479], [7.111, 3.822, 11.341], [4.944, 6.432, 6.715], [1.363, 0.512, 5.697], [7.916, 2.594, 9.128], [9.49, 10.466, 11.501], [7.773, 0.113, 7.942], [3.644, 0.966, 9.506], [8.379, 9.39, 5.772], [7.312, 6.099, 12.504], [7.14, 9.61, 6.829], [4.124, 10.233, 6.578], [3.674, 7.267, 7.35], [4.42, 4.173, 17.925], [10.28, 2.947, 6.178], [9.932, 6.28, 10.406], [0.953, 5.545, 13.07], [2.093, 2.504, 15.827], [8.405, 3.463, 10.423], [0.678, 3.949, 13.063], [0.056, 8.493, 7.234], [9.87, 8.713, 5.782], [4.816, 0.686, 11.531], [4.323, 10.422, 15.589], [5.574, 9.206, 13.646], [5.077, 4.654, 12.873], [0.545, 6.178, 14.499], [2.017, 2.012, 14.27], [9.252, 5.818, 6.231], [8.962, 2.128, 6.716], [2.571, 5.755, 12.812], [7.098, 4.61, 15.612], [9.746, 4.379, 5.587], [3.961, 7.389, 8.945], [6.796, 8.162, 7.492], [7.65, 5.815, 6.636], [4.055, 0.388, 8.072], [0.745, 3.134, 7.494], [3.759, 10.265, 10.65], [5.222, 6.725, 23.382], [7.031, 1.891, 19.253], [5.189, 0.615, 19.248], [8.609, 5.696, 19.526], [5.221, 2.841, 24.855], [7.086, 8.269, 20.772], [3.471, 4.137, 24.485], [1.756, 0.52, 18.667], [1.722, 2.841, 24.857], [6.972, 9.388, 24.483], [10.472, 0.358, 23.097], [6.971, 2.887, 22.901], [7.338, 7.269, 19.088], [5.224, 8.093, 24.853], [5.221, 0.033, 24.907], [3.676, 3.012, 15.872], [3.469, 2.886, 22.9], [1.569, 5.964, 19.132], [3.471, 9.387, 24.483], [8.856, 4.186, 20.851], [6.969, 4.137, 24.485], [0.011, 2.881, 20.755], [10.364, 7.545, 19.071], [1.748, 4.182, 20.141], [3.471, 0.359, 23.093], [6.786, 9.999, 19.889], [8.719, 6.723, 23.383], [10.475, 8.137, 22.896], [1.58, 9.53, 20.233], [10.216, 5.022, 18.498], [10.472, 9.385, 24.484], [1.662, 1.867, 21.372], [3.472, 5.61, 23.096], [1.57, 6.958, 21.163], [5.003, 4.241, 20.834], [1.721, 6.723, 23.381], [10.452, 1.473, 19.236], [1.607, 6.272, 17.18], [3.417, 10.034, 17.913], [8.722, 8.092, 24.854], [8.721, 0.034, 24.912], [6.78, 3.315, 20.678], [6.151, 3.385, 16.219], [6.269, 5.941, 15.9], [10.472, 2.885, 22.903], [8.513, 0.553, 19.572], [0.069, 8.484, 20.92], [3.44, 3.041, 20.798], [8.927, 9.54, 20.926], [5.222, 1.474, 23.382], [3.472, 8.136, 22.898], [1.721, 5.283, 24.908], [5.221, 5.283, 24.909], [10.474, 5.27, 16.398], [1.721, 1.473, 23.384], [8.723, 2.842, 24.858], [8.776, 6.952, 21.237], [6.988, 4.692, 19.156], [8.718, 5.283, 24.911], [6.97, 5.609, 23.095], [1.069, 3.716, 16.036], [6.975, 8.138, 22.897], [1.721, 8.091, 24.852], [6.974, 0.361, 23.095], [1.722, 0.032, 24.91], [3.462, 8.124, 20.774], [10.47, 4.137, 24.487], [4.319, 9.736, 20.383], [5.296, 7.275, 21.23], [9.743, 7.519, 16.671], [8.723, 1.474, 23.386], [10.469, 5.609, 23.097], [1.755, 1.337, 16.852], [5.412, 6.377, 17.93], [5.217, 1.734, 21.14], [10.084, 9.69, 14.59], [9.926, 1.249, 12.024], [9.194, 0.388, 14.702], [3.252, 1.667, 19.355], [8.58, 4.7, 16.231], [3.354, 6.891, 19.197], [4.372, 9.45, 16.854], [3.892, 8.084, 16.394], [10.056, 8.495, 17.786], [9.596, 1.472, 13.574], [8.818, 1.679, 21.258], [1.517, 8.232, 15.353], [8.906, 1.061, 15.961], [4.818, 3.085, 16.946], [6.851, 9.764, 12.992], [0.972, 1.553, 11.953], [5.707, 9.477, 17.559], [5.028, 1.716, 17.515], [0.872, 9.249, 17.505], [7.304, 4.081, 14.064], [7.673, 8.617, 12.443], [9.304, 2.525, 11.403], [9.024, 9.514, 18.195]]}, "structure_after_r2SCAN": {"cell_angstrom": [10.5, 10.5, 30.0], "elements": "O O O O O O Si O O O O O Si Si O O Si O O Si O O Si Si O O O Si O Si Si O O O O O Si O O O Si O O Si Si Si O Si Si Si Si Si O O Si Si O O O O O Si O O Si O O O O O O O Hf O Hf Hf O Hf Hf Hf O Hf O O O O O O O Hf Hf O Hf Hf O O O O Hf O O O Hf O O O O Hf O O O O O Hf O O O Hf Hf Hf O Hf O O O Hf Hf O O O O O O O O O O Hf Hf O O O Hf O O Pr O O P P O O O P O P O O Pr O P P O O O O O O O O", "tags": "11011101000011110100001111110101011001101010001011111001111110011000000121112121222212212121211121221121211211122111211112222122112212222121112211111111111111111111111111", "positions_angstrom": [[9.38, 4.812, 10.068], [4.334, 0.914, 13.037], [5.738, 10.232, 6.201], [7.765, 0.112, 13.964], [3.042, 3.445, 12.065], [4.785, 1.902, 10.336], [6.43, 6.566, 7.429], [0.13, 6.331, 11.882], [1.25, 0.537, 7.314], [0.655, 1.933, 5.194], [3.642, 8.702, 6.639], [6.142, 5.999, 8.951], [6.754, 4.74, 12.685], [5.006, 6.646, 9.919], [10.071, 1.296, 8.961], [6.437, 0.274, 11.758], [0.728, 7.141, 7.83], [2.263, 1.809, 9.348], [9.621, 7.134, 5.283], [8.644, 1.46, 8.168], [10.139, 5.967, 7.587], [3.02, 0.403, 5.521], [3.744, 4.916, 12.152], [4.217, 10.093, 14.022], [5.899, 7.674, 10.82], [2.957, 9.21, 13.786], [8.618, 7.272, 10.387], [1.753, 2.857, 12.868], [0.461, 9.756, 5.088], [7.396, 7.438, 11.424], [0.999, 1.764, 8.35], [4.159, 5.538, 10.709], [2.16, 6.698, 7.178], [0.623, 7.03, 9.465], [7.136, 3.918, 11.322], [4.944, 6.432, 6.715], [1.363, 0.512, 5.697], [7.951, 2.628, 9.123], [9.643, 10.543, 11.481], [7.773, 0.113, 7.942], [3.657, 0.986, 9.505], [8.379, 9.39, 5.772], [7.337, 6.227, 12.444], [7.14, 9.61, 6.829], [4.124, 10.233, 6.578], [3.674, 7.267, 7.35], [4.586, 4.359, 17.811], [10.28, 2.947, 6.178], [9.963, 6.329, 10.412], [1.001, 5.687, 13.083], [2.198, 2.691, 15.804], [8.428, 3.518, 10.42], [0.722, 4.091, 13.061], [0.056, 8.493, 7.234], [9.87, 8.713, 5.782], [4.851, 0.756, 11.519], [4.44, 10.526, 15.58], [5.67, 9.299, 13.615], [5.148, 4.772, 12.924], [0.595, 6.344, 14.503], [2.061, 2.152, 14.268], [9.252, 5.818, 6.231], [8.962, 2.128, 6.716], [2.624, 5.88, 12.845], [7.219, 4.714, 15.586], [9.746, 4.379, 5.587], [3.961, 7.389, 8.945], [6.796, 8.162, 7.492], [7.65, 5.815, 6.636], [4.055, 0.388, 8.072], [0.745, 3.134, 7.494], [3.802, 10.301, 10.655], [5.308, 6.998, 23.378], [7.115, 2.132, 19.235], [5.275, 0.842, 19.257], [8.705, 5.927, 19.525], [5.307, 3.114, 24.852], [7.176, 8.512, 20.763], [3.557, 4.41, 24.482], [1.84, 0.734, 18.66], [1.808, 3.115, 24.854], [7.059, 9.661, 24.479], [10.558, 0.631, 23.093], [7.057, 3.16, 22.897], [7.406, 7.485, 19.098], [5.31, 8.366, 24.85], [5.307, 0.306, 24.904], [3.792, 3.147, 15.803], [3.556, 3.159, 22.897], [1.67, 6.209, 19.127], [3.558, 9.66, 24.479], [8.948, 4.446, 20.856], [7.055, 4.41, 24.482], [0.101, 3.13, 20.744], [10.453, 7.763, 19.063], [1.843, 4.416, 20.12], [3.558, 0.632, 23.09], [6.879, 10.239, 19.88], [8.806, 6.996, 23.38], [10.561, 8.411, 22.893], [1.65, 9.755, 20.208], [10.307, 5.232, 18.499], [10.558, 9.658, 24.481], [1.741, 2.121, 21.364], [3.559, 5.883, 23.092], [1.663, 7.204, 21.148], [5.088, 4.467, 20.792], [1.807, 6.996, 23.377], [10.541, 1.705, 19.237], [1.668, 6.498, 17.169], [3.469, 10.219, 17.883], [8.808, 8.365, 24.85], [8.807, 0.307, 24.909], [6.87, 3.548, 20.663], [6.271, 3.458, 16.112], [6.397, 6.038, 15.891], [10.558, 3.158, 22.9], [8.607, 0.8, 19.564], [0.143, 8.72, 20.911], [3.522, 3.268, 20.79], [9.02, 9.798, 20.921], [5.309, 1.747, 23.379], [3.559, 8.41, 22.895], [1.807, 5.556, 24.905], [5.307, 5.556, 24.906], [10.556, 5.433, 16.41], [1.808, 1.746, 23.381], [8.809, 3.116, 24.854], [8.865, 7.209, 21.228], [7.095, 4.918, 19.13], [8.804, 5.556, 24.908], [7.056, 5.882, 23.092], [1.226, 3.946, 16.01], [7.061, 8.411, 22.894], [1.807, 8.365, 24.848], [7.06, 0.634, 23.091], [1.808, 0.306, 24.907], [3.565, 8.334, 20.763], [10.557, 4.41, 24.483], [4.392, 9.956, 20.362], [5.39, 7.515, 21.23], [9.789, 7.704, 16.682], [8.81, 1.748, 23.382], [10.555, 5.883, 23.094], [1.843, 1.565, 16.86], [5.534, 6.554, 17.926], [5.303, 1.972, 21.129], [10.175, 9.76, 14.539], [10.021, 1.342, 12.011], [9.293, 0.458, 14.666], [3.339, 1.882, 19.351], [8.703, 4.775, 16.205], [3.472, 7.092, 19.185], [4.427, 9.582, 16.868], [3.916, 8.224, 16.412], [10.121, 8.701, 17.775], [9.714, 1.554, 13.56], [8.89, 1.944, 21.243], [1.586, 8.354, 15.389], [9.005, 1.119, 15.929], [4.942, 3.229, 16.868], [6.929, 9.87, 12.944], [1.044, 1.72, 11.916], [5.755, 9.551, 17.577], [5.108, 1.869, 17.484], [0.928, 9.456, 17.458], [7.444, 4.23, 14.021], [7.749, 8.743, 12.348], [9.322, 2.582, 11.398], [9.097, 9.715, 18.207]]}, "notes_on_the_results": {"known_limit": "Where our DFT code holds a lanthanide's 4f shell in the core, it uses pslibrary's PAW files with an added f projector. That projector was set by agreement with VASP, so a repeat in VASP isn't wholly independent. "}, "run_times": ["melt and quench of 2 cells with the learned potential PET-MAD, 64 runs (170 atoms): 2,153 to 7,219 s each on 4 vCPUs (AMD EPYC, Intel Xeon).", "r²SCAN relaxation in our DFT code, 128 runs (170 atoms): 154 to 1,458 s each on 16 vCPUs (AMD EPYC, Intel Xeon).", "HSE06 single point in our DFT code, 4 runs (170 atoms): 589 to 889 s each on 16 vCPUs (AMD EPYC, Intel Xeon)."]}